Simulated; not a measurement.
{"formula": "Sc2ZrN3", "space_group": "P-3m1", "property": "vacancy", "of": {"defect": "N vacancy", "site": ["N", "1b", 0, 0, 0.5], "charge": 0}, "method": {"name": "r²SCAN supercell, relaxed in a fixed cell", "program": "dft", "known_error": "In 25 pure metals the vacancy's energy was 0.3 eV from the measured one on average and up to 1.1 eV off; no alloy or metallic compound was checked, and of magnetic compounds only two oxides, whose O vacancies were 0.3 and 0.9 eV too high."}, "notes": ["It is in a supercell of 54 atoms that repeats every 9.6 Å.", "In the compound the chemical potential of N is at most its element's, and wherever it is lower, the vacancy costs less by as much.", "An element's sites are numbered in the order in which the structure lists them."], "caution": "The crystal's structure or ground state is in some doubt; see the notes after the results.", "values": {"formation_energy_with_its_atom_put_in_its_element_eV": 4.2, "the_same_with_no_atom_moved_eV": 4.72, "element_as": "N₂ molecules", "change_of_net_moment_muB": 0.0}, "structure": {"cell": {"a": 3.2, "c": 7.842}, "sites": [["Sc", "2d", "1/3", "2/3", 0.3373], ["Zr", "1a", 0, 0, 0], ["N", "1b", 0, 0, 0.5], ["N", "2d", "1/3", "2/3", 0.8327]], "relaxed_in": "r²SCAN", "starting_structure": "a calculated one from the Open Quantum Materials Database"}, "ground_state": {"method": "r²SCAN", "program": "dft", "energy_above_hull_meV_per_atom": 11, "magnetic_order": "none"}, "notes_on_the_results": {"notes": ["Of the sites that DFT relaxed, the cheapest is N1.", "Relaxing moves the nearest atoms: 6 Sc by 0.09 Å outwards.", "A learned potential (PET-OMat) gave DFT its first guesses, and found no other low minimum by pushing the atoms around this vacancy. Also relaxed: N2, 0.07 eV higher (its largest move is Sc's 0.09 Å).", "The remaining notes are on the crystal's structure and ground state.", "The crystal lies 11 meV per atom above another structure of this formula, one from Alexandria in space group Immm."]}, "run_times": {"this_property": ["The learned potential PET-OMat, relaxations of a supercell with a vacancy (53 atoms, 2 defect positions): 25 s on 16 vCPUs (AMD EPYC).", "r²SCAN relaxation in a fixed cell, 3 runs (3×3×3 k-mesh, 4 steps): from 13 s to 15 s (both of those: 53 atoms) on 16 vCPUs (AMD EPYC), summing to 42 s.", "r²SCAN single point, 6 runs (53 atoms): from 16 s (3×3×3 k-mesh, spin-polarised) to 56 s (6×6×6 k-mesh) on 16 vCPUs (AMD EPYC), summing to 3.2 min.", "r²SCAN single point, 4 runs: from 6 s (6 atoms, 243 k-points) to 38 s (53 atoms, 3×3×3 k-mesh) on 4 vCPUs (AMD EPYC), summing to 90 s.", "Together these used 76 vCPU-minutes.", "Its runs, timed or not, include those on the perfect crystal, but not any shared ones behind its element's energy."]}}